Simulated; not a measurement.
{"material": "3 layers of InSe, stacked as AbbA BccB CbbC", "series": ["3 layers of InSe: the stacking changes"], "method": "Plane-wave PAW DFT in VASP, with static nuclei and a dipole correction, for a free-standing stack. It's relaxed in r²SCAN+rVV10 at 380 eV and 9×9 k-points, and again in each of rev-vdW-DF2, optB86b-vdW and LDA, on that method's own lattice. The lattice is the lone layer's. HSE06-D3(BJ) gives single points on the r²SCAN+rVV10 structures, at 350 eV and 6×6 k-points. Levels are generalised Kohn–Sham ones, on the mesh and the lines of symmetry, or for HSE06 on its mesh and at the main method's edges and valleys. Spin–orbit coupling is left out unless it's named, and starts with spin were tried in r²SCAN+rVV10. Each layer's type of structure is assumed, and it may never have been made in that form. The stacking is chosen, and keeps its threefold symmetry. It needn't be the lowest. The FFT grids are set by hand, so that compared runs share them, and VASP warns wherever one is under its accurate size.", "definitions": "A stacking's letters are its planes' sites from the bottom, with capitals for the anions and a space between layers. Two layers are parallel if the sites run the same way from the first plane of each to its second. The binding energy is against the layers alone on the same lattice, per area of one interface, and a spacing is between the facing planes of atoms. The potential's step is the electrostatic potential in the vacuum above less that below, and so is positive where the dipole points up. An electron's vacuum level is that much higher below than above. The polarisation is the dipole per area, which is ε₀ times the step. The moved electrons are those that cross the middle of a gap as the layers are put together.", "known_errors": ["Against measurements, r²SCAN+rVV10's mean absolute error, as a share of their mean, is 16% for the steps of BN's and four dichalcogenides' parallel stacks of 2 to 6 layers (chiefly Wang et al., arXiv:2108.07659, and Cao et al., arXiv:2407.20303; 14 values, mostly too low; 18% in changes between like cases, with 13 of 16 the right way; mark met); 0.3% for hexagonal layers' lattice constants, against their bulk crystals' (11 values, mostly too high; 2.2% in changes between like cases, with 53 of 53 the right way; mark met); 1.6% for the distances between layers' middles, against their bulk crystals' (13 values, mostly too high; 3.4% in changes between like cases, with 67 of 67 the right way; mark met). The marks are our own, and were set beforehand.", "r²SCAN+rVV10's steps are 10% off measured ones in bilayers and 20% in thicker stacks, for BN and dichalcogenides. It puts MoS₂'s above those of WS₂, MoSe₂ and WSe₂, where the one study of all four puts it lowest.", "The LDA has no long-range dispersion. Its binding energies in an early sample of bilayers differ from r²SCAN+rVV10's by 34% (144 cases, mostly below, and 50% at worst).", "Band edges and gaps weren't checked against measurements. These methods' gaps, HSE06's included, are usually under a free layer's quasiparticle gap."], "layers": [{"layer": "InSe", "structure": "of GaSe's type", "r²SCAN+rVV10": {"own_lattice_constant_A": 4.005, "strain_percent": 0.0, "size_of_its_own_step_V": 0.0}}], "each_layer_against_the_one_below": ["parallel", "antiparallel"], "lattice_constant_A": {"r²SCAN+rVV10": 4.005, "rev-vdW-DF2": 4.035, "optB86b-vdW": 4.022, "LDA": 3.951}, "binding_energy_meV_per_A2": {"r²SCAN+rVV10": 14.83, "LDA": 10.05}, "spacings_from_the_bottom_A": {"r²SCAN+rVV10": [3.118, 3.165], "rev-vdW-DF2": [3.001, 3.074], "optB86b-vdW": [3.012, 3.075], "LDA": [2.868, 2.948]}, "potential's_step_mV": {"r²SCAN+rVV10": -1.4, "rev-vdW-DF2": -8.7, "optB86b-vdW": -8.8, "LDA": -14.4, "HSE06-D3(BJ)": 0.0}, "methods_agree_on_its_sign": "too small to tell in some", "polarisation_pC_per_m": {"r²SCAN+rVV10": -0.012, "rev-vdW-DF2": -0.077, "optB86b-vdW": -0.078, "LDA": -0.128, "HSE06-D3(BJ)": 0.0}, "rise_of_the_mean_potential_at_the_atoms_from_each_layer_to_the_next_mV": {"r²SCAN+rVV10": [10.8, -12.7], "rev-vdW-DF2": [6.8, -17.4], "rev-vdW-DF2 with spin–orbit coupling": [6.6, -17.3], "optB86b-vdW": [6.3, -16.5], "LDA": [-0.2, -15.7], "HSE06": [12.1, -12.5]}, "electrons_moved_up_across_each_gap_1e12_per_cm2": {"r²SCAN+rVV10": [0.24, 0.09]}, "gap_eV": {"r²SCAN+rVV10": 1.308, "rev-vdW-DF2": 0.733, "rev-vdW-DF2 with spin–orbit coupling": 0.714, "optB86b-vdW": 0.811, "LDA": 0.827, "HSE06": 1.643}, "valence_and_conduction_edges_against_the_vacuum_above_eV": {"r²SCAN+rVV10": [-5.81, -4.502], "rev-vdW-DF2": [-5.719, -4.986], "rev-vdW-DF2 with spin–orbit coupling": [-5.691, -4.977], "optB86b-vdW": [-5.696, -4.885], "LDA": [-5.651, -4.824], "HSE06": [-6.02, -4.376]}, "their_places": {"r²SCAN+rVV10": ["0.15 of the way from Γ to K, with 27%, 49% and 24% on the layers from the bottom", "Γ, with 29%, 41% and 30% on the layers from the bottom"], "rev-vdW-DF2 with spin–orbit coupling": ["0.15 of the way from Γ to K, with 28%, 46% and 26% on the layers from the bottom", "Γ, with 31%, 36% and 32% on the layers from the bottom"], "HSE06": ["0.13 of the way from Γ to M, with 27%, 48% and 24% on the layers from the bottom", "Γ, with 29%, 42% and 30% on the layers from the bottom"]}, "r²SCAN+rVV10_structure": {"cell_A": [[3.4685, -2.0026, 0.0], [3.4685, 2.0026, 0.0], [0.0, 0.0, 37.0]], "fractional_positions": {"Se": "0.0000 0.0000 0.1985; 0.0000 0.0000 0.3431; 0.3333 0.3333 0.4273; 0.3333 0.3333 0.5718; 0.6667 0.6667 0.6574; 0.6667 0.6667 0.8019", "In": "0.3333 0.3333 0.2331; 0.3333 0.3333 0.3085; 0.6667 0.6667 0.4619; 0.6667 0.6667 0.5373; 0.3333 0.3333 0.6919; 0.3333 0.3333 0.7673"}}, "run_times": ["r²SCAN+rVV10 relaxation in VASP, 3 runs (4 atoms): 139 to 314 s each on 8 vCPUs (AMD EPYC, Intel Xeon).", "r²SCAN+rVV10 relaxation in VASP (12 atoms): 914 s on 16 vCPUs (AMD EPYC).", "r²SCAN+rVV10 single point and bands in VASP (12 atoms): 525 s on 32 vCPUs (AMD EPYC).", "rev-vdW-DF2 relaxation in VASP, 3 runs (4 to 12 atoms): 73 to 358 s each on 8 vCPUs (AMD EPYC, Intel Xeon).", "rev-vdW-DF2 single point and bands in VASP (12 atoms): 283 s on 16 vCPUs (AMD EPYC).", "rev-vdW-DF2 single point and bands with spin–orbit coupling in VASP (12 atoms): 847 s on 32 vCPUs (AMD EPYC).", "optB86b-vdW relaxation in VASP, 3 runs (4 to 12 atoms): 74 to 318 s each on 8 vCPUs (AMD EPYC, Intel Xeon).", "optB86b-vdW single point and bands in VASP (12 atoms): 207 s on 16 vCPUs (AMD EPYC).", "LDA relaxation in VASP, 3 runs (4 to 12 atoms): 49 to 205 s each on 8 vCPUs (AMD EPYC, Intel Xeon).", "LDA single point and bands in VASP (12 atoms): 205 s on 16 vCPUs (AMD EPYC).", "r²SCAN+rVV10 single points with spin in VASP (12 atoms): 950 s on 16 vCPUs (Intel Xeon).", "r²SCAN+rVV10 single points of the layers, together and alone, in VASP (12 atoms): 640 s on 16 vCPUs (AMD EPYC).", "HSE06-D3(BJ) single point in VASP (12 atoms): 2,891 s on 32 vCPUs (AMD EPYC)."]}